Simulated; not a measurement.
{"material": "amorphous SiO₂/largely crystalline HfO₂ with an oxide layer of 50% In and 50% Sc", "family": "dipole layers between amorphous silica and largely crystalline hafnia", "design": {"dopant": "In", "codopant": "Sc", "share": 50}, "added_cations_1e14_per_cm2": {"In": 3.63, "Sc": 3.63}, "method": "Learned potentials made this structure. NEP89 quenched the two films, and PET-MAD relaxed them, and then, with every mass set to 25 u, melted the middle of the stack at 5000 K, held it at 3200 K for 4.5 ps, cooled it to 1400 K in 9 ps and then to 100 K, and relaxed it. r²SCAN at 500 eV (PAW, Γ point, dipole correction) then relaxed it for up to 12 steps, towards 0.12 eV/Å. Atoms tagged 0 stayed where the potentials put them, and those tagged 2 moved as one body. The undoped stacks' and crystalline oxides' values were calculated beforehand in the DFT code, with the same PAW files. A threshold shift is the vacuum step of a blank, which is the same stack with a layer of HfO₂, less this stack's.", "check_against_measurements": "This method missed its check: for six elements, differences between mean shifts were 0.32 V off, where 0.25 was allowed and predicting no change gives 0.44. That supports a large change's direction, and not its size. The other quantities are unchecked. No measured shift was compared for In. Measured with Sc alone, in other stacks: −0.05 V for a whole film of its oxide, with fixed charge taken out (Adachi et al., ECS Transactions 11(4), 157, 2007).", "limits": "There is no silicon channel, gate metal or fixed charge, and the layer was put at the interface by hand. The potentials have no explicit long-range electrostatics. PET-MAD's energies favour large dipoles more than r²SCAN's do, so it probably exaggerates differences between layers. The slab's free faces can set its gap. The melt's height is fixed by an assumed volume for each oxide, which the added thickness mostly repeats.", "note": "This is one small glass. Its step scatters from glass to glass by 0.6 to 1.2 V, depending on the layer, so only the mean of many is a prediction. A state's shares are as the DFT code divides it among the atoms, and another division would give other shares.", "zero_of_the_shifts": "The blank only adds HfO₂ to HfO₂, which should shift nothing, yet its vacuum step lies 0.26 ± 0.05 V from that of the stack with no layer, for an unknown cause. So the zero of these shifts is unsure by about that much, and those from the blank were mostly more negative than the measured ones. This layer's mean shift is negative from the blank and positive from the stack with no layer, so the calculation doesn't show which way it moves a threshold.", "threshold_shift_of_all_cells_V": {"mean": -0.08, "standard_error": 0.066, "cells": 127, "mean_from_the_stack_with_no_layer": 0.192}, "r2SCAN": {"vacuum_step_hafnia_less_silica_eV": -0.105, "slab_gap_eV": 3.431, "highest_filled_state_shares": {"O": 0.95, "Si": 0.0, "Hf": 0.05, "Sc": 0.0, "In": 0.0}, "lowest_empty_state_shares": {"O": 0.47, "Si": 0.04, "Hf": 0.07, "Sc": 0.19, "In": 0.24}, "threshold_shift_V": -1.717, "largest_force_left_eV_per_angstrom": 0.095, "dopants": {"In": {"effective_coordination_number": 5.4, "oxygen_bond_angstrom": 2.175, "share_of_its_oxygens_on_Si": 0.36, "share_of_its_oxygens_on_Hf": 0.68}, "Sc": {"effective_coordination_number": 3.68, "oxygen_bond_angstrom": 1.994, "share_of_its_oxygens_on_Si": 0.64, "share_of_its_oxygens_on_Hf": 0.36}}, "Si_O_Si_bridges": 42, "oxygens_on_one_Si": 12, "O_O_bonds": 0}, "structure_from_the_learned_potentials": {"cell_angstrom": [10.5, 10.5, 29.0], "elements": "O O Si O O O O O O Si Si Si Si O O Si O Si O O O Si Si O O Si O O Si O O O O Si O Si Si O O Si O O O O O O O O Si O O O Si O O O O Si Si Si Si O Si Si O O O O O Si O O Hf O O Hf O Hf Hf O O O Hf Hf O O Hf O Hf O Hf O O O Hf O Hf O O O O O Hf O O O O O O O O O O O O O O O O Hf O O Hf Hf O O O Hf O O Hf Hf O O O Hf O O Hf Hf O Hf Hf Hf O Sc O In O In O O In O O O O O Sc Sc O In Sc O", "tags": "11001001010010001110111011101010100111100110100101100101011000010011101021212121212121112222221211111221222211121111211111121122221122221221212211111111111111111111", "positions_angstrom": [[7.959, 2.526, 13.32], [4.345, 8.493, 9.958], [0.344, 5.976, 6.254], [9.718, 9.804, 5.443], [3.891, 3.784, 10.498], [4.152, 6.838, 7.941], [7.251, 0.693, 5.327], [7.921, 4.824, 11.864], [0.529, 8.757, 7.562], [5.775, 1.331, 10.437], [0.458, 9.596, 8.934], [3.5, 6.407, 6.514], [2.457, 6.929, 13.011], [6.832, 5.11, 6.804], [0.654, 3.058, 7.986], [5.507, 4.121, 6.673], [6.677, 0.117, 9.768], [8.887, 8.572, 11.276], [8.167, 5.511, 9.232], [6.113, 8.684, 7.947], [1.698, 2.328, 10.247], [5.317, 3.998, 9.757], [7.467, 5.774, 10.643], [4.323, 5.068, 6.058], [9.68, 9.101, 9.922], [10.392, 8.371, 14.022], [3.91, 7.346, 13.523], [5.189, 3.599, 8.181], [0.418, 2.092, 9.287], [5.562, 2.706, 5.801], [7.922, 4.853, 14.571], [8.28, 10.356, 7.531], [6.374, 2.816, 10.22], [6.818, 10.139, 8.214], [4.544, 0.043, 5.411], [3.182, 2.339, 10.788], [0.914, 4.4, 14.008], [4.204, 1.266, 10.055], [1.792, 9.306, 9.858], [5.759, 1.071, 5.964], [3.595, 9.379, 7.561], [2.323, 7.354, 11.444], [5.901, 5.425, 10.28], [9.48, 6.137, 7.184], [0.469, 4.875, 15.51], [8.721, 3.647, 7.535], [3.735, 7.748, 5.552], [7.895, 9.702, 11.868], [0.486, 8.895, 5.927], [9.534, 2.135, 10.075], [7.819, 7.327, 11.01], [1.92, 6.02, 6.732], [4.563, 8.34, 8.366], [4.508, 2.933, 14.401], [1.916, 9.595, 5.483], [4.816, 7.513, 18.257], [0.292, 7.362, 5.358], [2.944, 8.73, 10.823], [3.118, 2.22, 13.93], [8.717, 0.44, 6.059], [3.476, 9.358, 5.933], [0.119, 4.393, 5.776], [10.071, 3.192, 6.77], [8.414, 4.112, 13.242], [9.642, 1.796, 6.058], [0.574, 0.648, 8.558], [9.916, 8.187, 12.475], [3.193, 1.974, 12.347], [1.828, 5.462, 13.21], [8.234, 5.179, 7.672], [6.058, 1.032, 11.997], [5.866, 0.78, 7.56], [6.683, 5.882, 22.146], [7.843, 0.299, 15.061], [4.934, 6.996, 21.855], [4.838, 4.854, 19.453], [6.682, 4.509, 23.618], [4.574, 4.053, 16.403], [1.436, 3.219, 23.246], [6.813, 5.571, 19.907], [3.185, 4.51, 23.617], [3.12, 5.982, 20.092], [8.434, 8.469, 23.242], [8.379, 9.13, 16.142], [1.437, 9.724, 21.659], [6.746, 0.392, 19.938], [6.37, 1.657, 18.348], [10.062, 2.137, 16.149], [3.183, 5.882, 22.144], [3.184, 9.759, 23.618], [10.184, 0.636, 22.142], [10.184, 4.512, 23.619], [3.184, 2.069, 23.673], [6.684, 7.319, 23.671], [8.53, 9.439, 19.497], [1.436, 4.473, 21.662], [9.852, 1.709, 18.022], [10.082, 0.558, 19.903], [6.041, 2.43, 16.444], [1.761, 3.054, 14.195], [5.812, 5.156, 17.563], [8.432, 4.474, 21.663], [8.434, 3.218, 23.246], [8.44, 5.523, 17.702], [10.184, 2.071, 23.67], [3.183, 7.318, 23.669], [4.934, 1.747, 21.856], [10.184, 7.322, 23.67], [5.452, 10.067, 14.067], [3.426, 4.566, 18.046], [0.014, 3.548, 18.579], [8.432, 9.723, 21.658], [3.072, 9.05, 16.206], [3.209, 0.252, 20.036], [6.858, 7.901, 16.192], [8.382, 0.153, 17.745], [8.434, 6.998, 21.854], [2.427, 8.443, 18.814], [2.962, 2.616, 16.668], [3.242, 7.219, 17.067], [10.487, 8.488, 19.772], [8.725, 8.148, 17.889], [6.859, 6.985, 17.998], [6.684, 0.633, 22.145], [5.265, 2.949, 19.232], [1.443, 6.315, 17.645], [10.183, 9.762, 23.612], [1.435, 8.469, 23.242], [4.934, 9.72, 21.661], [1.436, 1.75, 21.855], [8.682, 4.533, 19.427], [1.288, 6.874, 19.557], [4.935, 4.471, 21.66], [6.685, 2.069, 23.672], [6.685, 9.76, 23.617], [4.934, 8.466, 23.244], [10.145, 5.785, 20.046], [8.434, 1.75, 21.854], [3.184, 0.633, 22.146], [3.046, 0.622, 16.867], [1.434, 6.999, 21.853], [1.403, 10.004, 19.578], [10.183, 5.884, 22.146], [4.935, 3.218, 23.244], [10.069, 0.907, 12.629], [9.59, 1.162, 14.487], [9.429, 7.478, 15.011], [6.246, 1.549, 14.526], [4.803, 0.286, 17.793], [3.491, 9.298, 14.172], [3.682, 5.75, 15.79], [10.055, 4.108, 13.182], [4.919, 9.411, 19.51], [10.218, 9.73, 14.897], [3.601, 9.635, 12.007], [8.134, 2.686, 18.754], [1.477, 7.962, 13.937], [6.814, 8.352, 19.54], [5.818, 9.57, 12.268], [9.108, 5.682, 15.852], [1.275, 0.59, 17.827], [1.514, 4.157, 17.292], [8.598, 1.272, 11.586], [2.934, 0.79, 14.746]]}, "structure_after_r2SCAN": {"cell_angstrom": [10.5, 10.5, 29.0], "elements": "O O Si O O O O O O Si Si Si Si O O Si O Si O O O Si Si O O Si O O Si O O O O Si O Si Si O O Si O O O O O O O O Si O O O Si O O O O Si Si Si Si O Si Si O O O O O Si O O Hf O O Hf O Hf Hf O O O Hf Hf O O Hf O Hf O Hf O O O Hf O Hf O O O O O Hf O O O O O O O O O O O O O O O O Hf O O Hf Hf O O O Hf O O Hf Hf O O O Hf O O Hf Hf O Hf Hf Hf O Sc O In O In O O In O O O O O Sc Sc O In Sc O", "tags": "11001001010010001110111011101010100111100110100101100101011000010011101021212121212121112222221211111221222211121111211111121122221122221221212211111111111111111111", "positions_angstrom": [[8.118, 2.47, 13.25], [4.363, 8.498, 9.952], [0.344, 5.976, 6.254], [9.718, 9.804, 5.443], [3.908, 3.762, 10.485], [4.152, 6.838, 7.941], [7.251, 0.693, 5.327], [8.024, 4.781, 11.838], [0.529, 8.757, 7.562], [5.816, 1.33, 10.444], [0.458, 9.596, 8.934], [3.5, 6.407, 6.514], [2.595, 6.82, 12.913], [6.832, 5.11, 6.804], [0.654, 3.058, 7.986], [5.507, 4.121, 6.673], [6.713, 0.111, 9.766], [8.934, 8.536, 11.266], [8.173, 5.508, 9.224], [6.113, 8.684, 7.947], [1.728, 2.304, 10.233], [5.338, 3.988, 9.763], [7.508, 5.742, 10.656], [4.323, 5.068, 6.058], [9.682, 9.094, 9.898], [10.534, 8.282, 13.946], [4.062, 7.267, 13.361], [5.189, 3.599, 8.181], [0.437, 2.094, 9.287], [5.562, 2.706, 5.801], [8.124, 4.782, 14.532], [8.28, 10.356, 7.531], [6.404, 2.812, 10.206], [6.818, 10.139, 8.214], [4.544, 0.043, 5.411], [3.218, 2.304, 10.76], [1.078, 4.309, 13.921], [4.256, 1.247, 10.024], [1.796, 9.294, 9.85], [5.759, 1.071, 5.964], [3.595, 9.379, 7.561], [2.374, 7.29, 11.364], [5.933, 5.401, 10.317], [9.48, 6.137, 7.184], [0.656, 4.812, 15.416], [8.721, 3.647, 7.535], [3.735, 7.748, 5.552], [7.941, 9.656, 11.858], [0.486, 8.895, 5.927], [9.548, 2.172, 10.053], [7.862, 7.294, 11.014], [1.92, 6.02, 6.732], [4.563, 8.34, 8.366], [4.659, 2.845, 14.314], [1.916, 9.595, 5.483], [5.009, 7.42, 18.206], [0.292, 7.362, 5.358], [2.949, 8.711, 10.811], [3.257, 2.13, 13.89], [8.717, 0.44, 6.059], [3.476, 9.358, 5.933], [0.119, 4.393, 5.776], [10.071, 3.192, 6.77], [8.574, 4.052, 13.188], [9.642, 1.796, 6.058], [0.574, 0.648, 8.558], [10.017, 8.143, 12.407], [3.277, 1.908, 12.303], [2.026, 5.327, 13.101], [8.234, 5.179, 7.672], [6.122, 1.004, 11.989], [5.866, 0.78, 7.56], [6.888, 5.775, 22.054], [8.02, 0.228, 14.954], [5.139, 6.888, 21.763], [5.039, 4.773, 19.365], [6.886, 4.402, 23.526], [4.782, 3.99, 16.306], [1.64, 3.111, 23.154], [7.013, 5.471, 19.818], [3.39, 4.402, 23.525], [3.316, 5.884, 19.995], [8.639, 8.361, 23.15], [8.551, 9.066, 16.061], [1.641, 9.616, 21.567], [6.937, 0.306, 19.839], [6.589, 1.574, 18.242], [10.26, 2.03, 16.059], [3.388, 5.775, 22.051], [3.388, 9.652, 23.526], [10.389, 0.528, 22.05], [10.389, 4.404, 23.527], [3.389, 1.961, 23.58], [6.889, 7.211, 23.579], [8.752, 9.341, 19.406], [1.64, 4.366, 21.57], [10.062, 1.611, 17.936], [10.284, 0.459, 19.809], [6.254, 2.365, 16.336], [1.887, 2.945, 14.156], [6.006, 5.105, 17.456], [8.637, 4.366, 21.571], [8.639, 3.111, 23.153], [8.626, 5.445, 17.637], [10.389, 1.963, 23.578], [3.388, 7.211, 23.576], [5.139, 1.64, 21.763], [10.389, 7.214, 23.578], [5.581, 9.948, 13.98], [3.639, 4.487, 17.941], [0.212, 3.452, 18.468], [8.637, 9.616, 21.566], [3.261, 8.943, 16.152], [3.416, 0.139, 19.92], [7.022, 7.858, 16.126], [8.576, 0.074, 17.652], [8.638, 6.891, 21.762], [2.592, 8.323, 18.721], [3.183, 2.524, 16.584], [3.438, 7.108, 17.015], [10.673, 8.386, 19.698], [8.94, 8.065, 17.778], [7.057, 6.908, 17.911], [6.888, 0.525, 22.053], [5.48, 2.873, 19.102], [1.633, 6.193, 17.568], [10.388, 9.654, 23.519], [1.64, 8.361, 23.15], [5.138, 9.613, 21.569], [1.64, 1.643, 21.763], [8.869, 4.437, 19.348], [1.477, 6.759, 19.478], [5.14, 4.364, 21.568], [6.89, 1.961, 23.579], [6.889, 9.652, 23.525], [5.139, 8.359, 23.152], [10.34, 5.673, 19.952], [8.638, 1.642, 21.762], [3.388, 0.526, 22.054], [3.254, 0.538, 16.807], [1.638, 6.891, 21.761], [1.602, 9.894, 19.49], [10.388, 5.776, 22.054], [5.14, 3.11, 23.152], [10.181, 0.809, 12.512], [9.778, 1.073, 14.396], [9.568, 7.394, 14.923], [6.396, 1.441, 14.436], [5.029, 0.196, 17.678], [3.616, 9.181, 14.128], [3.864, 5.676, 15.686], [10.216, 4.052, 13.084], [5.149, 9.338, 19.423], [10.406, 9.646, 14.815], [3.593, 9.607, 11.998], [8.344, 2.589, 18.67], [1.602, 7.813, 13.868], [7.039, 8.262, 19.456], [5.866, 9.494, 12.174], [9.32, 5.611, 15.811], [1.481, 0.497, 17.749], [1.724, 4.052, 17.197], [8.671, 1.218, 11.55], [3.099, 0.694, 14.69]]}, "run_times": ["melt and quench of 2 cells with the learned potential PET-MAD, 64 runs (164 atoms): 2,557 to 7,213 s each on 4 vCPUs (AMD EPYC, Intel Xeon).", "r²SCAN relaxation, 128 runs (164 atoms): 101 to 719 s each on 16 vCPUs (AMD EPYC, Intel Xeon).", "HSE06 single point, 4 runs (164 atoms): 594 to 761 s each on 16 vCPUs (AMD EPYC, Intel Xeon)."]}